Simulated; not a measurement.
{"formula": "Y3WB7", "space_group": "Cmcm", "property": "phonon spectrum", "method": {"name": "harmonic phonons by finite displacements in r²SCAN", "program": "Our DFT code for the forces and phonopy 4.13 for the interpolation, with our own scripts for the force constants and sums", "known_error": "In our tests of r²SCAN, 11 of 136 crystals with a measured structure had an imaginary mode, and in 7 crystals whose lowest mode was at 20i to 73i cm⁻¹, VASP's lay within 9 cm⁻¹ of it."}, "notes": ["The force constants are from frozen waves at 12 distinct wavevectors, on a superlattice that is at least 13 Å across.", "The k-mesh stands for a supercell 37 Å across, and not the 48 or more that we aim at in a metal, to keep within our limits on one calculation's memory and time.", "The electrons are smeared by 0.15 eV, which weakens any anomaly that comes from the Fermi surface.", "The zone's boundary is listed only where a wave doubles the cell.", "In a metal an imaginary mode can depend on the functional: in our test on a compound without moments, one of about 70i cm⁻¹ in r²SCAN was a real 75 in PBEsol.", "The k-points can move a metal's low modes far: in our tests a denser mesh raised one by half in one metal, and made a large imaginary one real in another.", "The dispersion's lines are in the reciprocal axes of the conventional cell, and run from Γ up to the wave that doubles the primitive cell. A point with * is interpolated, which is least sure for the lowest branches, and can make a real mode imaginary.", "A negative frequency is an imaginary one.", "Wavevectors q are in the reciprocal axes of the conventional cell. After ≡ comes the shortest equivalent one.", "The values leave out spin–orbit coupling."], "caution": "Some of these results are doubtful; see the notes after them.", "values": {"has_imaginary_modes": true, "most_imaginary_frequency_cm-1": -141, "most_imaginary_at": "q = (1/2, 1/2, 0)", "highest_frequency_cm-1": 766, "optical_frequencies_at_gamma_cm-1": [136, 139, 153, 158, 162, 165, 168, 171, 185, 187, 189, 190, 190, 192, 200, 204, 208, 217, 219, 227, 231, 380, 389, 396, 403, 414, 436, 438, 439, 453, 455, 472, 476, 480, 495, 500, 505, 506, 507, 507, 507, 509, 551, 552, 558, 565, 573, 575, 575, 578, 596, 620, 630, 649, 669, 684, 685, 693, 711, 716, 748, 752, 766], "frequencies_at_zone_boundary_cm-1": {"q = (1/2, 1/2, 0)": [-141, -138, 159, 160, 165, 170, 180, 180, 186, 187, 191, 192, 193, 194, 198, 202, 202, 209, 216, 218, 219, 222, 223, 239, 402, 410, 426, 429, 440, 441, 454, 459, 460, 468, 478, 496, 501, 506, 520, 526, 527, 540, 545, 551, 554, 564, 565, 576, 582, 606, 613, 614, 614, 623, 625, 625, 633, 668, 674, 676, 676, 693, 694, 726, 738, 762], "q = (1/2, 1/2, 1/2)": [-139, -139, 158, 158, 169, 169, 180, 180, 187, 187, 190, 190, 196, 196, 199, 199, 206, 206, 216, 216, 221, 221, 232, 232, 414, 414, 425, 425, 440, 440, 452, 452, 461, 461, 488, 488, 508, 508, 524, 524, 536, 536, 539, 539, 559, 559, 571, 571, 583, 583, 615, 615, 625, 625, 629, 629, 650, 650, 672, 672, 692, 692, 705, 705, 753, 753], "q = (1, 0, 0) ≡ (0, 1, 0)": [82, 84, 113, 115, 115, 116, 160, 162, 164, 168, 170, 178, 178, 179, 196, 196, 198, 207, 211, 211, 215, 221, 224, 225, 389, 397, 401, 418, 419, 425, 430, 435, 436, 439, 451, 473, 489, 498, 498, 500, 504, 509, 510, 527, 542, 550, 556, 556, 561, 568, 571, 574, 575, 603, 612, 634, 644, 673, 677, 683, 684, 714, 726, 748, 754, 764], "q = (0, 0, 1/2)": [84, 84, 88, 88, 121, 121, 172, 172, 175, 175, 176, 176, 183, 183, 186, 186, 188, 188, 210, 210, 222, 222, 229, 229, 389, 389, 400, 400, 420, 420, 438, 438, 462, 462, 478, 478, 484, 484, 496, 496, 502, 502, 510, 510, 540, 540, 553, 553, 569, 569, 571, 571, 574, 574, 641, 641, 662, 662, 677, 677, 712, 712, 725, 725, 759, 759], "q = (1, 0, 1/2) ≡ (0, 1, 1/2)": [93, 93, 108, 108, 136, 136, 154, 154, 158, 158, 184, 184, 186, 186, 194, 194, 194, 194, 200, 200, 218, 218, 229, 229, 399, 399, 400, 400, 421, 421, 437, 437, 439, 439, 466, 466, 493, 493, 502, 502, 510, 510, 514, 514, 527, 527, 552, 552, 570, 570, 575, 575, 576, 576, 634, 634, 661, 661, 680, 680, 708, 708, 726, 726, 760, 760]}, "dispersion_cm-1": {"(ζ, 0, 0)": {"ζ = 0": [0, 0, 0, 136, 139, 153, 158, 162, 165, 168, 171, 185, 187, 189, 190, 191, 192, 200, 204, 208, 217, 219, 227, 231, 380, 389, 396, 403, 414, 436, 438, 439, 453, 455, 472, 476, 480, 495, 500, 505, 506, 507, 507, 507, 509, 551, 552, 558, 565, 573, 575, 575, 578, 596, 620, 630, 649, 669, 684, 685, 693, 711, 716, 748, 752, 766], "ζ = 1/2": [-140, -137, 159, 160, 165, 169, 180, 180, 186, 187, 191, 192, 194, 195, 198, 202, 202, 209, 216, 218, 220, 221, 223, 239, 402, 410, 425, 430, 439, 442, 455, 459, 460, 468, 478, 495, 501, 506, 519, 530, 531, 536, 538, 554, 556, 564, 565, 576, 581, 607, 611, 614, 615, 621, 625, 627, 633, 668, 674, 675, 676, 692, 694, 727, 738, 762], "ζ = 1": [82, 84, 113, 115, 115, 116, 160, 162, 164, 168, 170, 178, 178, 179, 196, 196, 198, 207, 211, 211, 215, 221, 224, 225, 389, 397, 401, 418, 419, 425, 430, 435, 436, 439, 451, 473, 489, 498, 498, 500, 504, 509, 510, 527, 542, 550, 556, 556, 561, 568, 571, 574, 575, 603, 612, 634, 644, 673, 677, 683, 684, 714, 726, 748, 754, 764]}, "(0, ζ, 0)": {"ζ = 0": [0, 0, 0, 136, 139, 153, 158, 162, 165, 168, 171, 185, 187, 189, 190, 191, 192, 200, 204, 208, 217, 219, 227, 231, 380, 389, 396, 403, 414, 436, 438, 439, 453, 455, 472, 476, 480, 495, 500, 505, 506, 507, 507, 507, 509, 551, 552, 558, 565, 573, 575, 575, 578, 596, 620, 630, 649, 669, 684, 685, 693, 711, 716, 748, 752, 766], "ζ = 1/2": [50, 51, 69, 130, 133, 137, 161, 163, 163, 163, 175, 181, 186, 186, 192, 193, 194, 204, 206, 211, 214, 221, 225, 229, 384, 397, 400, 402, 415, 431, 436, 437, 447, 450, 460, 470, 483, 497, 498, 501, 506, 509, 509, 520, 524, 550, 554, 557, 566, 570, 573, 575, 575, 600, 616, 633, 647, 670, 684, 684, 687, 713, 721, 748, 753, 765], "ζ = 1": [82, 84, 113, 115, 115, 116, 160, 162, 164, 168, 170, 178, 178, 179, 196, 196, 198, 207, 211, 211, 215, 221, 224, 225, 389, 397, 401, 418, 419, 425, 430, 435, 436, 439, 451, 473, 489, 498, 498, 500, 504, 509, 510, 527, 542, 550, 556, 556, 561, 568, 571, 574, 575, 603, 612, 634, 644, 673, 677, 683, 684, 714, 726, 748, 754, 764]}, "(0, 0, ζ)": {"ζ = 0": [0, 0, 0, 136, 139, 153, 158, 162, 165, 168, 171, 185, 187, 189, 190, 191, 192, 200, 204, 208, 217, 219, 227, 231, 380, 389, 396, 403, 414, 436, 438, 439, 453, 455, 472, 476, 480, 495, 500, 505, 506, 507, 507, 507, 509, 551, 552, 558, 565, 573, 575, 575, 578, 596, 620, 630, 649, 669, 684, 685, 693, 711, 716, 748, 752, 766], "ζ = 1/4*": [44, 46, 66, 117, 121, 153, 162, 169, 169, 173, 174, 184, 184, 187, 187, 188, 190, 192, 204, 215, 220, 220, 225, 231, 384, 390, 397, 402, 415, 430, 437, 438, 459, 462, 467, 478, 480, 493, 495, 497, 505, 509, 509, 510, 519, 548, 552, 556, 568, 573, 574, 574, 575, 580, 634, 637, 649, 672, 678, 683, 700, 712, 718, 740, 755, 764], "ζ = 1/2": [84, 84, 88, 88, 121, 121, 172, 172, 175, 175, 176, 176, 183, 183, 186, 186, 188, 188, 210, 210, 222, 222, 229, 229, 389, 389, 400, 400, 420, 420, 438, 438, 462, 462, 478, 478, 484, 484, 496, 496, 502, 502, 510, 510, 540, 540, 553, 553, 569, 569, 571, 571, 574, 574, 641, 641, 662, 662, 677, 677, 712, 712, 725, 725, 759, 759]}}, "density_of_states": {"bin_width_cm-1": 40, "percent_of_modes": [0, 1, 2, 5, 15, 12, 0, 0, 0, 1, 8, 8, 9, 8, 8, 7, 5, 5, 3, 1], "percent_imaginary": 1.1}, "mean_frequency_cm-1": null, "zero_point_energy_meV_per_atom": null, "vibrational_entropy_J_per_K_mol_atoms": null, "isochoric_heat_capacity_J_per_K_mol_atoms": null}, "structure": {"cell": {"a": 3.468, "b": 15.999, "c": 9.483}, "sites": [["Y", "4c", 0, 0.2436, 0.25], ["Y", "8f", 0, 0.1066, 0.5602], ["W", "4c", 0, 0.0536, 0.25], ["B", "4c", 0, 0.4563, 0.25], ["B", "8f", 0, 0.2724, 0.5337], ["B", "8f", 0, 0.3655, 0.6473], ["B", "8f", 0, 0.4802, 0.5924]], "relaxed_in": "r²SCAN", "starting_structure": "a measured one from the Crystallography Open Database"}, "ground_state": {"method": "r²SCAN", "program": "our DFT code", "energy_above_hull_meV_per_atom": 0, "magnetic_order": "none"}, "notes_on_the_results": {"notes": ["The imaginary modes weren't calculated again with more k-points, although too few can make one where the bands are steep.", "There are imaginary modes at 4 of the 12 wavevectors that were calculated. The lowest calculated mode is 141i cm⁻¹ at q = (1/2, 1/2, 0). It has 94% of its kinetic energy on W, and moves the atoms mostly along a. W moves furthest. So the crystal, as calculated, would distort at 0 K, unless zero-point motion prevents it. Heat can make such a structure stable, which harmonic phonons can't show.", "The sums over the modes don't count as values, since they need every mode to be real. With every imaginary mode, which is 1.1% of all, taken as a real one of the same size, the sums over the zone give a mean frequency of 420 cm⁻¹, a zero-point energy of 78.1 meV per atom, and at 298 K an entropy of 15.5 and a heat capacity of 17.5 J/(K·mol of atoms). The lowest gap in the spectrum runs from 239 to 380 cm⁻¹.", "It's calculated as a metal, without LO–TO splitting, so if the real crystal has a gap, the top of each band of modes may be too low."]}, "run_times": {"this_property": ["Our DFT code, r²SCAN single point (22 atoms, 160 k-points): 24 s on 4 vCPUs (AMD EPYC).", "Our DFT code, r²SCAN single point, 199 runs: from 11 s (22 atoms, 160 k-points) to 3.9 min (88 atoms, 40 k-points) on 16 vCPUs, summing to 3.5 h.", "phonopy, phonon spectrum and thermal properties from given force constants (22 atoms): 3 s on 4 vCPUs (Intel Xeon).", "phonopy, phonon density of states from given force constants (22 atoms): 2 s on 4 vCPUs (Intel Xeon).", "phonopy, phonon dispersion from given force constants (22 atoms): 1 s on 4 vCPUs (Intel Xeon).", "Together these used 56 vCPU-hours."]}}